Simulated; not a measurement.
{"formula": "CaCdCl4", "space_group": "P2/m", "property": "relaxed structure and formation energy", "method": {"name": "r²SCAN+rVV10", "program": "dft", "known_error": "On layered crystals in our tests, it missed measured formation enthalpies by 0.08 eV per atom and volumes by 1.9% on average. Its competing phases and elements may have used any of our builds. Put on one zero, their energies agreed within 0.13 meV per atom in nine of ten, but about one magnetic run in fifty ended in another state."}, "notes": ["The hull is built from a list of measured and predicted phases of these elements, in the same method. Most of those were relaxed by a learned potential and then loosely by DFT, which in a few left the potential's cell as it was.", "A label such as Cl1 counts that element's sites, in the structure's order.", "The formation energy is relative to fcc Ca, hcp Cd and Cl₂ molecules.", "Our list of phases has no other structure of this formula, so none was compared.", "The gap of a halide in r²SCAN+rVV10 is typically 25 to 35% too narrow, by our tests."], "caution": "Some of these results are doubtful; see the notes after them.", "values": {"formation_energy_eV_per_atom": -2.09, "energy_above_hull_meV_per_atom": 29, "cohesive_energy_eV_per_atom": 3.55, "band_gap_eV": 4.44, "gap_is_direct": true, "least_direct_gap_eV": 4.44, "density_g_per_cm3": 3.12, "volume_Å3_per_atom": 26.08, "magnetic_order": "none", "dimensions_of_bonding": 2, "is_polar": false, "nearest_neighbours_Å": {"Cd–Cl": 2.65, "Ca–Cl": 2.72}, "neighbours": {"Ca": "6 Cl (4 at 2.72 and 2 at 2.74 Å) [CaCl₆ octahedron, angles 84 to 96°]", "Cd": "6 Cl at 2.65 Å [CdCl₆ octahedron, angles 84 to 96°]", "Cl1": "2 Cd at 2.65 Å and 1 Ca at 2.74 Å", "Cl2": "1 Cd at 2.65 Å and 2 Ca at 2.72 Å"}, "shortest_distances_of_other_pairs_Å": {"Ca–Cd": 3.94, "Ca–Ca": 3.95, "Cd–Cd": 3.95}, "lowest_mixture_of_other_formulas": [{"formula": "CdCl2", "space_group": "R-3m", "share_of_atoms": 0.5, "formation_energy_eV_per_atom": -1.429, "structure_is_from": "the Materials Project"}, {"formula": "CaCl2", "space_group": "Pbca", "share_of_atoms": 0.5, "formation_energy_eV_per_atom": -2.808, "structure_is_by_analogy": true}], "energy_above_that_mixture_meV_per_atom": 29}, "structure": {"cell": {"a": 6.812, "b": 3.946, "c": 5.82, "beta": 89.8}, "sites": [["Ca", "1a", 0, 0, 0], ["Cd", "1e", 0.5, 0.5, 0], ["Cl", "2m", 0.3428, 0, 0.2439], ["Cl", "2n", 0.1753, 0.5, 0.7513]], "relaxed_in": "r²SCAN+rVV10", "before_relaxation": {"source": "a calculated one from the Alexandria database", "space_group": "P2/m", "cell": {"a": 6.915, "b": 4.018, "c": 7.001, "beta": 103.18}, "sites": [["Ca", "1a", 0, 0, 0], ["Cd", "1e", 0.5, 0.5, 0], ["Cl", "2m", 0.3919, 0, 0.21], ["Cl", "2n", 0.1251, 0.5, 0.7885]]}}, "notes_on_the_results": {"notes": ["DFT reaches this structure both by itself and after a learned potential has taken the relaxation's first steps. No distortion of lower symmetry was looked for, except any that an order of spins or orbitals brings, so the crystal may be unstable against one.", "The crystal's relaxation moved far from the starting structure.", "Through its 6 Cl, Ca shares edges with 2 Ca and 4 Cd. Through its 6 Cl, Cd shares edges with 4 Ca and 2 Cd.", "The strongest bonds, judged by their lengths, form layers, and the shortest contact between those is Cl–Cl at 3.68 Å.", "The CaCl₂ in the mixture lies 10 meV per atom below a measured form, which is in space group Pnnm (COD 1011280).", "No moments survive from a start with parallel spins.", "The band gap is direct, at Γ. The valence bands are as high at a point near k = (0, 0.07, 0), to within 0.01 eV. Here k is in the reciprocal axes of the conventional cell."]}, "run_times": {"relaxation_and_ground_state": ["The learned potential PET-MAD, first guess at the structure, which DFT may not use (6 atoms): 10 s on 4 vCPUs (Intel Xeon).", "r²SCAN+rVV10 single point, 2 runs (6 atoms, spin-polarised): 8 s (48 k-points) and 25 s (54 k-points) on 4 vCPUs (Intel Xeon).", "r²SCAN+rVV10 relaxation, 4 runs (6 atoms): from 7 s (48 k-points, 2 steps) to 14 s (32 k-points, 8 steps) on 4 vCPUs (Intel Xeon), summing to 43 s.", "r²SCAN+rVV10 relaxation (6 atoms, 240 k-points, 2 steps): 6 s on 16 vCPUs (Intel Xeon).", "r²SCAN+rVV10 single point with band energies, 2 runs (6 atoms, 60 k-points): 6 s (bands at 35 k-points) and 11 s (bands at 131 k-points) on 4 vCPUs (Intel Xeon).", "Together these used 8.5 vCPU-minutes."]}}